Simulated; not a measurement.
{"formula": "AgCrSe2", "space_group": "R3m", "property": "magnetocrystalline anisotropy and orbital moments", "method": {"name": "r²SCAN with spin–orbit coupling, in the projected form, by second variation", "program": "dft", "known_error": "On insulators with first-row d³ or high-spin d⁵ ions in our tests, it missed the measured anisotropy by up to 0.35 meV per magnetic atom. On eight of those in the DFT code, second variation missed by up to 0.13 meV, which was half of that crystal's measured value, and gave the wrong sign for one with a tiny anisotropy. r²SCAN has no unique form for spins that can tilt. On 60 random magnets with small cells, in the DFT code but with older PAW data and coarser k-meshes, the spin–orbit part in its multicollinear form, which we trust less, differed from the projected form's by a median of 21%, and had the other sign for 6. In the projected form, second variation came within 10% of self-consistent runs for 56 of the 58 of those that had both."}, "notes": ["The anisotropy is for 0 K, and includes the dipolar energy. We haven't tested the orbital moments against measurements.", "An element's sites are numbered as they come in the structure.", "The remaining notes are on the crystal's structure and ground state.", "r²SCAN can choose the wrong magnetic order, or give one to a crystal that really has none."], "caution": "Some of these results are doubtful; see the notes after them.", "values": {"anisotropy_constant_MJ_per_m3": -0.26, "anisotropy_energy_meV_per_magnetic_atom": -0.14, "easy_plane_at_right_angles_to": "c", "direction_is_clear_of_the_known_error": false, "orbital_moments_μB": {"spins along c": {"Cr": 0.003, "Se1": 0.003, "Se2": 0.006}, "spins along a": {"Cr": -0.007, "Se1": 0.002, "Se2": 0.003}}}, "structure": {"cell": {"a": 3.73, "c": 21.102}, "sites": [["Ag", "3a", 0, 0, 0], ["Cr", "3a", 0, 0, 0.151], ["Se", "3a", 0, 0, 0.4169], ["Se", "3a", 0, 0, 0.8801]], "relaxed_in": "r²SCAN", "starting_structure": "a measured one from the Crystallography Open Database"}, "measured": ["The measured direction of the moments is in the basal plane, at 4.2 K, by neutron diffraction, on a powder (Engelsman et al., Journal of Solid State Chemistry, 1973).", "A measured direction is that of the real order, which may not be the calculated one, and can change with temperature."], "ground_state": {"method": "r²SCAN", "program": "dft", "energy_above_hull_meV_per_atom": 0, "magnetic_order": "antiferromagnetic"}, "notes_on_the_results": {"notes": ["In the calculated order, spins are parallel out to 6.46 Å, and opposed in all of the Cr–Cr pairs at 7.36 Å and in none at 7.46 Å. The real crystal's pattern can be another.", "Spin–orbit coupling is added to the collinear state by second variation. In r²SCAN the spin moments within atomic spheres are Cr ±2.92, Se1 ±0.07, Se2 ±0.11 μB. Without spin–orbit coupling, and on a rough k-mesh, the gap is about 0.9 eV.", "The spins come out lying in the plane at right angles to c. Along c they cost 0.138 meV per magnetic atom more, so K = −0.262 MJ/m³. In our tests on insulators semilocal functionals have missed by as much as this K, so which direction is easiest is in some doubt.", "In meV per magnetic atom, the energy along a less that along c is made of −0.058 from spin–orbit coupling in second variation and −0.081 from the dipolar fields between the atoms (without a sample's shape). Half the change in each element's spin–orbit energy is Ag −0.023, Cr −0.062, Se +0.029. That splits what two elements cause together equally between them, and would add up to the first part if second order were exact.", "Orbital moments are means over a site's atoms, projected on orthogonalised (Löwdin) atomic orbitals, in second variation, and positive where parallel to the atom's spin.", "The dipolar part is summed over the spin density of the run without spin–orbit coupling. It leaves out each atom's field on itself, taking an atom to be all the points that lie nearest to it. With touching spheres as the atoms, it would be −0.080 meV per magnetic atom, in place of −0.081.", "In its projected form, r²SCAN sees the spin density only along the direction that is being tested, so a tilt of the spins away from that direction has no exchange field.", "The finest k-mesh has 784 points, with a smearing of 0.05 eV. The directions are compared by their free energies at that smearing. The PAW data and the cutoff, of 528 eV, are the defaults of the DFT code.", "The remaining notes are on the crystal's structure and ground state.", "Learned potentials relaxed some other structures of this formula and put them higher, and DFT didn't calculate them, so one may still be lower.", "Without a U, the gap in r²SCAN of a compound with moments on an open d shell can be several times too narrow."]}, "run_times": {"this_property": ["r²SCAN single point (8 atoms, 98 k-points, spin-polarised): 7 s on 4 vCPUs (Intel Xeon).", "NumPy and SciPy, dipolar sum over the spin density: 2 s on 4 vCPUs (Intel Xeon).", "r²SCAN single point with force-theorem magnetic anisotropy, continued from the converged state, 2 runs (8 atoms, 98 k-points, spin-polarised): 23 s and 68 s (784-point k-mesh for the non-self-consistent bands) on 4 vCPUs (Intel Xeon).", "Together these used 6.7 vCPU-minutes."]}}